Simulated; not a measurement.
{"formula": "BaSnSi3O9", "space_group": "P-6c2", "property": "Mössbauer parameters", "of": {"nucleus": "119Sn"}, "method": {"name": "r²SCAN", "program": "dft", "known_error": "In our tests its isomer shifts missed 27 measured ones by 0.12 mm/s on average, and its splittings were typically a quarter off, and too large for tin(II)."}, "notes": ["The parameters are for atoms at rest. The splitting has the sign of eQVzz, for the excited nucleus's tabulated quadrupole moment Q of −132 mb (Stone, IAEA, INDC(NDS)-0833, 2021).", "The isomer shift is against CaSnO₃ or SnO₂, from the density at the nucleus by a straight line that is fitted to measured shifts. How well it ranks similar crystals hasn't been tested.", "Spin–orbit coupling is left out, which can move the gradients at and beside Sn. In our tests it moved some heavy elements' by next to nothing, and Bi's in Bi₂Se₃ by over half.", "The remaining notes are on the crystal's structure and ground state.", "The gap in r²SCAN is typically 20 to 30% too narrow, by our tests."], "values": {"sites": {"Sn": {"isomer_shift_mm_per_s": -0.19, "quadrupole_splitting_mm_per_s": 0.07, "Vzz_1e21_V_per_m2": -0.79, "asymmetry": 0, "Vzz_axis": "along c"}}}, "structure": {"cell": {"a": 6.753, "c": 9.888}, "sites": [["Ba", "2a", 0, 0, 0], ["Sn", "2c", "1/3", "2/3", 0], ["Si", "6k", 0.4479, 0.0503, 0.25], ["O", "6k", 0.4174, 0.2774, 0.25], ["O", "12l", 0.0873, 0.41, 0.1144]], "relaxed_in": "r²SCAN", "starting_structure": "a measured one from the Crystallography Open Database"}, "ground_state": {"method": "r²SCAN", "program": "dft", "energy_above_hull_meV_per_atom": 0, "magnetic_order": "none"}, "notes_on_the_results": {"notes": ["By Löwdin's projections, Sn's valence shell holds 0.75 s and 1.41 p electrons, of which the p orbital along the axis of Vzz holds 0.48 electrons, and the two across it 0.47 each on average. These counts move charge from anions to cations, so they compare only between sites with like neighbours, and to about 0.03 electron. So small an imbalance says little about the gradient. In a few test crystals an s electron was worth about +3.6 mm/s of shift, and a p electron −0.4."]}, "run_times": {"this_property": ["r²SCAN single point with electric field gradients (28 atoms, 144 k-points): 21 s on 4 vCPUs (AMD EPYC).", "r²SCAN single point (28 atoms, 144 k-points): 44 s on 4 vCPUs (AMD EPYC).", "Together these used 4.3 vCPU-minutes."]}}